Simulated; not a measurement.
{"film": "amorphous Ga–Zn oxide (Ga:Zn = 1:1)", "defect": "one H in an oxygen vacancy", "series": "Single H atoms in oxygen vacancies in amorphous Ga–Zn oxide (Ga:Zn = 1:1), from site to site", "method": "Plane-wave PAW DFT in our DFT code, at the one k-point (¼, ¼, ¼) and at the film's own fixed lattice. r²SCAN found the structures, with the middle of a smooth cutoff at 330 eV in the searches and then at 540 eV. HSE06, DD-PBE0 and HISS are single points at those structures, at 510 eV. DD-PBE0 has 1/ε∞ = 0.306 of exact exchange, by the film's calculated ε∞, and HISS is a double range-separated hybrid. An even number of electrons was relaxed without spin, and then tested for a lower magnetic state in r²SCAN, but in the hybrids only at saddles with a narrow gap. \"HSE06, relaxed\" is no single point, but has each structure converged again in HSE06. At each charge DFT relaxed starting structures about the site, and for a full shell that stayed there a learned potential proposed more. The lowest form at the site was taken, which needn't be the lowest in the cell. Where hops were searched, it then settled, step by step, into any lower minimum that it reaches with its electrons kept, either over less than 0.2 eV or, if that minimum is no hop away, by a way no higher than its lowest hop. Values are for the settled form unless they say otherwise. Only forms with the H on metal were searched, and a hydroxyl beside trapped electrons may lie lower. Further electrons count as the defect's if a metal within 4.2 Å of the H has a good share of them, so their trap may be a new bond beside it. Some starts at −1 moved metals or an O by 1 to 3 Å to make room for one, and how fast such a form arises is unknown. The learned potential followed up only the first round of those starts, and only where that gave a new or lower form. A formation energy has the Fermi level at the conduction edge, counts O from ½O₂ and H from ½H₂ at rest, and has Kumagai and Oba's correction for a charge's images. A level (q/q′) is the Fermi level at which those charges tie. Levels are counted from the same method's conduction edge in the perfect cell, with its atoms at rest, so a negative one is in the gap and a positive one in the band. That edge is at Γ, from a 2×2×2 mesh. Electrons that spread over more than a quarter of the atoms are the band's, and give no value. Atoms' shares and charges, lengths and harmonic wavenumbers are r²SCAN's. A free energy adds the ideal gas and three modes for each atom that comes or goes, and no other change in the film's vibrations or edges. To see whether the glass itself had relaxed, each full shell's form was undone, with any missing O put back in the best of up to 25 holes. A form one hop away wasn't, and may include such a gain. It's the end of one of the lowest few hops, and others may end lower. In, Ga and Zn count as bonded to O within 2.65, 2.35 and 2.5 Å, and to H within 2.45, 2.2 and 2.25. A bond to O is broken or made if it passes that by 0.15 Å on both sides. Coordinates are in Å from the O, the vacant site, the H or the middle of two H.", "film's_making": "The film is modelled by 8 cubic, periodic and stoichiometric cells of 162 atoms, with no surface and no hydrogen of their own. A learned potential cooled each from a melt, at 10 K/ps from 1,900 to 700 K, at no pressure. r²SCAN relaxed the cells to zero pressure, though a cube keeps a shear stress of about 1 GPa, and aged them: it put a vacancy (neutral, and +2) or a proton at each O, or a hydride beside each metal atom, relaxed, undid that and relaxed again, and kept any form that was over 0.04 eV lower with no O–O or metal–metal bond. A wider search can still find lower ones. A sputtered or ALD film isn't made so, and its structure may differ.", "known_errors": "At 34 sites r²SCAN's search was repeated with twice the effort and another seed. Of their 60 forms, 49 kept their energy within 0.05 eV. Seven came out lower, by up to 0.4 eV (about 30% of r²SCAN's gap), and four higher, by up to 0.75. Forms in five compositions were relaxed again in cells eight times as large, in r²SCAN at the lower cutoff and with no new search. Some bare vacancies then gave their electrons to the band, and fell by 0.4 to 1.5 eV (30% of r²SCAN's gap or more), so the small cell can hold forms that a film wouldn't. They were all three neutral ones whose filled level lay within 0.3 eV of the conduction edge, three of 13 from there to 0.7, and seven of nine at +1 within 0.6, but none of 13 deeper forms. With electrons kept at the defect, 39 levels moved by 0.05 eV (root mean square; 4% of that gap), and 81 formation energies by 0.06, but 20 others, in which more than five atoms move over 0.5 Å, by 0.18 (15%). At the same structures, 16 r²SCAN levels differed in VASP by 0.04 eV, and 40 formation energies by 0.07 (root mean squares; 3 and 5% of the gap). From each method's conduction edge, 29 levels lay on average 0.57 eV higher in r²SCAN than in the RPA with G₀W₀'s edge, and 0.40 higher in HSE06 (19 and 14% of G₀W₀'s gap). DD-PBE0's and HISS's differed from the RPA's by 2 and 5% of it (root mean squares), though their gaps are 17% wider. Those tests were made before starts that rearrange the film were added at −1. With about twice the starts, that form's energy then stayed within 0.05 eV at 11 of 16 sites, fell at two, by up to 0.7 eV (about half of r²SCAN's gap), and rose at three, by up to 0.5. In cells eight times as large, 20 forms with two electrons trapped beside one H were relaxed again too. Five of the nine whose filled level lay over r²SCAN's conduction edge or within 0.3 eV of it gave them to the band, but none of 11 deeper ones. With their electrons kept, their levels moved by 0.05 eV (root mean square; 3% of r²SCAN's gap). ", "lab_check": "We found no measured thermodynamic level or formation energy of this defect in an amorphous film, so those and their trends with composition are unchecked. In crystalline ZnO, r²SCAN makes H on an O site a shallow donor, as is observed. Five of hydrogen's harmonic wavenumbers in crystalline ZnO and In₂O₃ were 5.3% from measured ones in r²SCAN (root mean square, with the stretches' anharmonicity taken out), which just misses our bar of 5%. This defect's two were 8% low and 5% high. HSE06's gap of amorphous InGaZnO₄ is 21% under measured ones, and DD-PBE0's and HISS's are 8 to 9% over.", "cell": {"atoms": "Ga36 Zn36 O90", "side_Å": 12.69, "film's_density_g/cm³": 5.17}, "site": "cell 7, site 116 (Ga2Zn), an O that was chosen at random, apart from its cell's others", "that_O_in_the_perfect_film": {"its_metals_(and_how_many_O_each_has)": "Ga at 1.83 Å (5 O), Ga at 1.84 Å (4 O), Zn at 1.98 Å (4 O)", "Bader_charge_e": -1.32, "electron's_potential_energy_over_the_mean_at_O_eV": -0.26, "atoms_within_3.5_Å_xyz": "O 0.00 0.00 0.00; Ga 0.91 -0.05 1.59; Ga -1.34 1.22 -0.34; Zn 0.27 -1.27 -1.50; O -0.39 0.86 2.80; O 1.02 0.00 -2.78; O -1.48 1.45 -2.16; O -1.16 2.74 0.71; O -3.03 0.60 0.19; O 0.47 -1.56 2.63; O -1.57 -2.11 -1.71; O 2.13 1.27 2.03; O 2.79 -1.19 1.27; O 1.83 -2.45 -1.31"}, "cell's_gap_eV": {"r²SCAN": 1.85, "HSE06": 3.09, "DD-PBE0": 4.35, "HISS": 3.98, "HSE06, relaxed": 3.12}, "calculated_static_permittivity_in_the_correction": 10.8, "charges": [{"charge": "+1", "starting_structures": "27", "hydrogen_is": "H on metal", "hydrogen": [{"nearest_O_Å": 2.801, "its_metals": "Ga at 1.60 Å (4 O), Zn at 1.84 Å (3 O)", "Bader_charge_e": -0.43}], "from_the_chosen_site_Å": 0.42, "film's_change": {"furthest_move": "Ga by 1.31 Å", "move_over_0.5_Å": "2 Ga, 2 Zn and 3 O", "bonds_broken": "3 Zn–O", "bonds_made": "3 Ga–O and 2 Zn–O"}, "atoms_within_3.5_Å_xyz": "H 0.00 0.00 0.00; Ga 0.53 0.09 1.51; Zn -0.12 -1.03 -1.52; O 0.60 0.30 -2.72; O -0.98 0.90 2.47; O 1.51 -2.12 -1.32; O 2.45 -1.04 1.30; O 0.12 -1.37 2.64; O 1.70 1.37 2.15; O -1.91 -1.86 -1.73; O -1.94 1.85 -2.20; O -1.14 3.21 0.74; O -0.48 -3.46 0.06", "H's_wavenumbers_cm⁻¹": [1785, 763, 572], "formation_energy_eV": {"r²SCAN": 4.38, "HSE06": 4.65, "DD-PBE0": 5.26, "HISS": 5.38, "HSE06, relaxed": 4.67}, "of_which_the_images'_correction_in_r²SCAN_eV": 0.13, "to_add_for_a_free_energy_eV": {"note": "Those two gases can't be in equilibrium together. In H₂, water sets a far lower potential for O, which wasn't calculated."}}, {"charge": "0", "starting_structures": "12, of which 6 gave electrons to the conduction band and 1 trapped their charge elsewhere in the film", "hydrogen_is": "H on metal", "hydrogen": [{"nearest_O_Å": 2.826, "its_metals": "Ga at 1.59 Å (4 O), Zn at 1.91 Å (3 O)", "Bader_charge_e": -0.44}], "trapped_electrons": {"of_the_highest_filled_level": "Ga with 3 O has 33% (and gains 0.55 e)"}, "from_the_chosen_site_Å": 0.68, "film's_change": {"furthest_move": "O by 0.25 Å"}, "trapped_electrons'_Kohn–Sham_level_eV": {"r²SCAN": -0.08, "HSE06": -0.63, "DD-PBE0": -1.71, "HISS": -1.17, "HSE06, relaxed": -0.67}, "formation_energy_eV": {"r²SCAN": 5.2, "HSE06": 5.2, "DD-PBE0": 5.3, "HISS": 5.58, "HSE06, relaxed": 5.19}}, {"charge": "−1", "starting_structures": "54, of which 12 gave electrons to the conduction band, 3 trapped their charge elsewhere in the film and 4 went to another place or bonding", "hydrogen_is": "H on metal", "hydrogen": [{"nearest_O_Å": 2.438, "its_metals": "Ga at 1.64 Å (2 O), Zn at 1.72 Å (3 O)", "Bader_charge_e": -0.46}], "trapped_electrons": {"of_the_highest_filled_level": "Ga with 3 O has 19% (and gains 0.71 e), Ga with 2 O has 16% (and gains 0.72 e)", "closest_of_those_metals": "Ga–Ga at 2.49 Å, against 3.22 in the perfect film"}, "from_the_chosen_site_Å": 1.45, "film's_change": {"furthest_move": "Ga by 0.61 Å", "move_over_0.5_Å": "1 Ga and 2 O", "bonds_broken": "1 Ga–O", "bonds_made": "1 Ga–O"}, "atoms_within_3.5_Å_xyz": "H 0.00 0.00 0.00; Ga -0.63 0.90 1.22; Zn -0.75 -0.63 -1.41; O 0.82 -1.86 -1.34; O 2.02 -0.61 1.39; O -0.79 -0.56 2.52; Ga 2.10 -1.71 -0.01; O -0.16 0.76 -2.62; O 0.74 1.97 1.96; O -1.25 -2.87 0.22; Ga -2.51 2.01 0.03; O -2.67 -1.25 -1.56; Zn 1.20 -1.11 3.06; Zn 2.51 1.16 2.11", "H's_wavenumbers_cm⁻¹": [1786, 1016, 545], "trapped_electrons'_Kohn–Sham_level_eV": {"r²SCAN": -1.13, "HSE06": -1.96, "DD-PBE0": -3.11, "HISS": -2.65, "HSE06, relaxed": -1.92}, "formation_energy_eV": {"r²SCAN": 5.04, "HSE06": 4.71, "DD-PBE0": 4.3, "HISS": 4.74, "HSE06, relaxed": 4.69}, "of_which_the_images'_correction_in_r²SCAN_eV": 0.1, "to_add_for_a_free_energy_eV": {"for its H, against 0.05 bar of H₂": {"100 °C": 0.32}, "note": "Those two gases can't be in equilibrium together. In H₂, water sets a far lower potential for O, which wasn't calculated."}}], "level_(+1/−1)_from_the_conduction_edge_eV": {"r²SCAN": 0.33, "HSE06": 0.03, "DD-PBE0": -0.48, "HISS": -0.32, "HSE06, relaxed": 0.01}, "stable_charge_at_the_conduction_edge,_before_any_hop": {"r²SCAN": "+1", "HSE06": "+1", "DD-PBE0": "−1", "HISS": "−1", "HSE06, relaxed": "+1"}, "those_methods_agree_on_it": false, "formation_energy_of_this_site's_vacancy_with_no_H,_before_any_settling_elsewhere,_by_charge_eV": {"+2": {"r²SCAN": 5.66, "HSE06": 6.18, "DD-PBE0": 7.33, "HISS": 7.35, "HSE06, relaxed": 6.2}, "0": {"r²SCAN": 4.32, "HSE06": 4.2, "DD-PBE0": 4.3, "HISS": 4.58, "HSE06, relaxed": 4.19}}, "energy_of_filling_it_from_H₂,_for_each_H,_with_electrons_at_the_conduction_edge_eV": {"from charge 0 to +1": {"r²SCAN": 0.06, "HSE06": 0.45, "DD-PBE0": 0.96, "HISS": 0.8, "HSE06, relaxed": 0.48}, "from charge +2 to +1": {"r²SCAN": -1.28, "HSE06": -1.53, "DD-PBE0": -2.07, "HISS": -1.97, "HSE06, relaxed": -1.53}}, "notes": ["At charge 0, in r²SCAN, the highest filled level lies over the conduction edge or within 0.6 eV of it, so in a larger cell the band may take its electrons.", "At charge −1, a start whose charge was trapped further off, and so doesn't count as this defect's, lay 0.4 eV lower in the search."], "note_on_the_runs": "A run of rough relaxations has up to four, with the time of all and the steps of the longest.", "run_times": ["rough r²SCAN relaxations of a search, in our DFT code, 44 runs (162 atoms): 70 to 1,529 s each on 4 vCPUs (AMD EPYC, Intel Xeon).", "relaxations with a learned potential, and not DFT, 2 runs (162 atoms): 5 to 7 s each on one shared H100.", "r²SCAN relaxation and single point, in our DFT code, 3 runs (162 atoms): 194 to 417 s each on 8 vCPUs (AMD EPYC, Intel Xeon).", "single points in HSE06, DD-PBE0, HISS, with the search for lower states, in our DFT code, 3 runs (162 atoms): 48 to 125 s each on one H100.", "HSE06 relaxation and single point, in our DFT code, 3 runs (162 atoms): 26 to 47 s each on one H100.", "r²SCAN force constants by finite differences, in our DFT code, 3 runs (162 atoms): 176 to 552 s each on 8 vCPUs (AMD EPYC, Intel Xeon).", "the molecule O₂ in each method, in our DFT code (2 atoms): 79 s on one H200.", "the molecule H₂ in each method, in our DFT code (2 atoms): 50 s on one H200.", "rough r²SCAN relaxations of a search, in our DFT code (162 atoms): 8 s on one H200.", "r²SCAN relaxation and single point, in our DFT code (162 atoms): 11 s on one H200.", "single points in HSE06, DD-PBE0, HISS, with the search for lower states, in our DFT code (162 atoms): 34 s on one H200.", "HSE06 relaxation and single point, in our DFT code (162 atoms): 17 s on one H200.", "single points in r²SCAN, HSE06, DD-PBE0, HISS, with the search for lower states, in our DFT code (162 atoms): 113 s on one H200.", "single points in HSE06, with the search for lower states, in our DFT code (162 atoms): 30 s on one H200."]}